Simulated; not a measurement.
{"formula": "Pb2SmAl3O8", "space_group": "Pn-3m", "property": "point defect", "of": {"defect": "interstitial H"}, "method": {"name": "HSE06 supercell at one k-point, with the atoms held where r²SCAN left them after a search in PBEsol, and corrected for its size", "program": "VASP 6.6.1, with our DFT code for the band gap and the permittivities, and pydefect 0.10.1 for the correction", "known_error": "Hydrogen's levels were 0.09 eV from measured ones on average in eight semiconductors, though in wide gaps it came out deep where a shallow state is also seen."}, "notes": ["Only its likeliest places were calculated, so a lower one may have been missed. Only the nearest neighbours are listed, so longer bonds may be left out.", "In such a compound of Pb, HSE06's gap may be too wide as well as too narrow, and the levels' depths err with it.", "The remaining notes are on the crystal's structure and ground state.", "Sm is calculated as trivalent, with its 4f electrons held in the core, so their moment and levels are left out. Its PAW file is pslibrary's, regenerated with an added f projector that was set by agreement with VASP.", "Sm's empty 4f level may really lie below the conduction band, and narrow the gap.", "The gap in r²SCAN is usually too narrow, unless a real 4f level lies inside it.", "With spin–orbit coupling a gap in r²SCAN is usually too narrow, so it needn't be nearer the real one than the gap without.", "The ground state's values with spin–orbit coupling are our DFT code's without it, plus the changes that VASP finds in r²SCAN, since our DFT code can't add it with our PAW files that hold 4f electrons in the core."], "caution": "Some of these results are doubtful; see the notes after them.", "structure": {"origin_choice": 2, "cell": {"a": 9.506}, "sites": [["Pb", "8e", 0.3832, 0.3832, 0.3832], ["Sm", "4b", 0, 0, 0], ["Al", "12f", 0.5, 0.25, 0.75], ["O", "8e", 0.1404, 0.1404, 0.1404], ["O", "24k", 0.0928, 0.0928, 0.7642]], "relaxed_in": "r²SCAN", "starting_structure": "a measured one from the Crystallography Open Database"}, "values": {"host_band_gap_eV": 4.07, "stable_charges": null, "transition_levels": [{"charges": "+1/-1", "above_valence_band_eV": null, "below_conduction_band_eV": null}]}, "ground_state": {"method": "r²SCAN", "program": "our DFT code", "energy_above_hull_meV_per_atom": 18, "magnetic_order_without_4f_moments": "none"}, "notes_on_the_results": {"notes": ["The perfect crystal gains by a distortion that a defect or a carrier set off in another calculation, so it is probably unstable at 0 K, and these numbers are for the undistorted form.", "Charges from +1 to −1 were calculated, in a supercell of 56 atoms whose images lie 9.5 Å apart. There, at one mean-value k-point, away from Γ, VASP relaxed 13 defect structures with PBEsol, and then, with r²SCAN, the best at each charge that the defect held. A relaxation stops, often at its first step in the second functional, once it is predicted to gain under 4 meV more in the first or 8 meV in the second, and that gain is counted. One that runs out of steps may have up to 50 meV left. The size correction (after Kumagai and Oba) uses a static permittivity of 14.6.", "VASP then ran HSE06 on four of the defect's structures and on the perfect cell, with the atoms held. Those are the states that were stable in r²SCAN or might become so, and the hybrid hasn't tested any other charge. The valence-band top is the perfect cell's highest level, moved by r²SCAN's step from its k-point to the true top, and the gap of 4.1 eV is HSE06's by our DFT code. These values leave out spin–orbit coupling, which narrows the ground state's gap by 0.46 eV. The 4f electrons of Sm are held in the core, so any band edge, level or trapping that they would bring is left out.", "As the Fermi level rises through the gap, the defect's charge seems to go from +1 to −1. (+1/−1) isn't settled: at a charge of 0, the study in r²SCAN, with self-interaction taken out, traps its electron, and the hybrid binds it less than that study does, and by under 0.6 eV if at all, on a structure from that study. Whatever that state's energy, the charges +1 and −1 cross 3.03 eV above the valence-band top and 1.04 eV below the conduction-band bottom, so the donor level is at least that deep. The charge of −1 may not be stable at all, since the state at a charge of 0 may lie lower.", "Counting from the valence-band top, the study from r²SCAN's energies, in the same gap, has (+1/−1) at 2.89 eV.", "At a charge of +1, it has 1 O at 1.01 Å, and one O atom has moved 0.8 Å towards it. At a charge of −1, it has 2 Pb at 2.11 to 2.18 Å and 2 O at 2.54 Å.", "These further numbers aren't settled. A state at a charge of 0 isn't counted, since a carrier is bound less than in r²SCAN with its self-interaction taken out. If it is counted, then by HSE06's own states, at +1, 0 and −1, the metastable (+1/0) lies 0.59 eV below the conduction-band bottom.", "The remaining notes are on the crystal's structure and ground state.", "The ground state's band edges weren't searched for again with spin–orbit coupling, so its gap with that may be too wide."]}, "run_times": {"this_property": ["Our DFT code, r²SCAN single point (56 atoms, 3×3×3 k-mesh): 30 s on 4 vCPUs (Intel Xeon).", "Our DFT code, HSE06 single point with band energies (56 atoms, 2×2×2 k-mesh, bands at 1 k-point): 3.1 min on 32 vCPUs (Intel Xeon).", "Our DFT code, r²SCAN single point with band energies (56 atoms, 3×3×3 k-mesh, bands at 4 k-points): 13 s on 16 vCPUs (Intel Xeon).", "Our DFT code, r²SCAN DFPT Γ-point phonons, permittivity and Born charges with their ground state (56 atoms, 3×3×3 k-mesh): 25 min on 16 vCPUs (AMD EPYC).", "pydefect, finite-size charge corrections, 20 runs: 2 to 4 s each on 4 vCPUs (AMD EPYC), summing to 47 s.", "Its runs, timed or not, include those on the perfect crystal, and the semilocal search for the defect's structures."]}}